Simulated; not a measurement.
{"formula": "LiAgSnCl4", "space_group": "Imma", "property": "electric field gradients and quadrupole couplings", "method": {"name": "r²SCAN+rVV10", "program": "dft", "known_error": "In our tests on 74 crystals, 83 quadrupole couplings of various elements lay typically 10% from the measured ones, and within 25% four times in five, though small ones can be far off."}, "notes": ["The gradients are for atoms at rest. Vzz is the tensor's principal value of largest size. A coupling is the size of eQVzz/h, for the isotope's tabulated quadrupole moment Q (Stone, IAEA, INDC(NDS)-0833, 2021). A site's number counts its element's sites in the structure's order.", "Spin–orbit coupling is left out, which can move the gradients at and beside Sn. In our tests it moved some heavy elements' by next to nothing, and Bi's in Bi₂Se₃ by over half.", "The remaining notes are on the crystal's structure and ground state.", "r²SCAN+rVV10 puts Cu's and Ag's filled d levels too high, so such a compound's gap is typically 1 to 2 eV too narrow, and can close."], "caution": "Some of these results are doubtful; see the notes after them.", "values": {"sites": {"Li": {"Vzz_1e21_V_per_m2": -0.047, "asymmetry": 0.4, "isotope": "7Li", "quadrupole_coupling_size_MHz": 0.046, "highest_NQR_line_MHz": 0.023}, "Ag": {"Vzz_1e21_V_per_m2": 3.44, "asymmetry": 0.25}, "Sn": {"Vzz_1e21_V_per_m2": -2.59, "asymmetry": 0.17}, "Cl1": {"Vzz_1e21_V_per_m2": 2.72, "asymmetry": 0.8, "Vzz_axis": "at 15° to its shortest bond (to Li)", "isotope": "35Cl", "quadrupole_coupling_size_MHz": 5.37, "highest_NQR_line_MHz": 2.96}, "Cl2": {"Vzz_1e21_V_per_m2": 2.9, "asymmetry": 0.89, "Vzz_axis": "at 17° to its shortest bond (to Li)", "isotope": "35Cl", "quadrupole_coupling_size_MHz": 5.73, "highest_NQR_line_MHz": 3.22}}}, "structure": {"cell": {"a": 7.73, "b": 8.05, "c": 11.094}, "sites": [["Li", "4e", 0, 0.25, 0.6401], ["Ag", "4c", 0.25, 0.25, 0.25], ["Sn", "4a", 0, 0, 0], ["Cl", "8h", 0, 0.0076, 0.254], ["Cl", "8i", 0.2404, 0.25, 0.5034]], "relaxed_in": "r²SCAN+rVV10", "starting_structure": "a calculated one from the Alexandria database"}, "ground_state": {"method": "r²SCAN+rVV10", "program": "dft", "energy_above_hull_meV_per_atom": 63, "magnetic_order": "none"}, "notes_on_the_results": {"notes": ["By Löwdin's projections, Cl1's p orbital along the axis of Vzz holds 1.84 electrons, and the two across it 1.88 each on average; Cl2's p orbital along the axis of Vzz holds 1.82 electrons, and the two across it 1.85 each on average. These counts move charge from anions to cations, so they compare only between sites with like neighbours, and to about 0.03 electron. In our tests an imbalance of under 0.2 electron followed the gradient poorly.", "Where the asymmetry is near 1, Vzz's sign and axis say little."]}, "run_times": {"this_property": ["r²SCAN+rVV10 single point with electric field gradients (14 atoms, 5×5×5 k-mesh): 37 s on 4 vCPUs (Intel Xeon).", "r²SCAN+rVV10 single point (14 atoms, 5×5×5 k-mesh): 46 s on 4 vCPUs (Intel Xeon).", "Together these used 5.5 vCPU-minutes."]}}